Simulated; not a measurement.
{"step": "AlI* → Al* + I*", "covered_by": "P*, 5 in the cell, or 5.5 a nm²", "face": "CoAl(110)", "about": "Part of a network of reactions for the thermal atomic layer deposition of CoAl on itself. The slab was cut from the crystal at rev-vdW-DF2's lattice (a = 2.839 Å), and is 6.2 Å thick, with its lowest 50% of atoms held and Al and Co outermost. It's the face that NiAl and RhAl have lowest in rev-vdW-DF2, and its surface energy is 5% above that of CoAl's own lowest, (210), at the middle of the film's range of chemical potentials. In rev-vdW-DF2's tests of this slab with Cl, CO and an adatom, a finer k-mesh than the energies' moved an energy of adsorption by up to 0.02 eV (0.8%), a wider cell (where the site was the same) by 0.006 eV (0.3%), and more held layers by 0.04 eV (1.9%), where the percentages are of those energies' mean size. The clean slab has no moment in rev-vdW-DF2, but r²SCAN+rVV10 has a magnetic state that is 41 meV an atom lower, which isn't used.", "method": "Plane-wave PAW DFT in our DFT code. rev-vdW-DF2 made the structures and vibrations, from starts that learned potentials proposed, and r²SCAN+rVV10, optB88-vdW and RPBE are single points on those structures. optB88-vdW is close kin to rev-vdW-DF2, so their agreement shows little. RPBE has no dispersion, so it binds large fragments too weakly, to the slab and to each other. A star marks what is adsorbed. Energies are electronic, with no zero-point energy unless they say so. PET-MAD ran with D3 dispersion. The slab is Al32Co32, with its lowest 32 atoms held, in a cell of 0.91 nm² by 25 Å, with a dipole correction. Its k-mesh is 2×2 shifted for structures and 3×3 shifted for energies, which are extrapolated from a Gaussian smearing of 0.2 eV. Each energy had a search for lower electronic states. rev-vdW-DF2's also tested for a magnet, and the other methods have spin only where it found one. In a bond or a structure the slab's atoms are marked (s) and the layer's (l), and z is from the slab's highest atom under the layer alone. Atoms count as bonded within 1.22 times the sum of their covalent radii plus 0.1 Å, and hollows of different stacking aren't told apart. Wavenumbers are with the slab held still, so by the reduced mass the stretch of a bond to one of its atoms is too low, by up to about half where that atom is much the lighter. The layer is held still too, so the stretch of a heavy atom's bond to one of its light atoms can be several times too low. The layer serves as the surface. Its atoms stay near their places in the lowest arrangement found in which all touch the slab, and none of the slab's moves by over about 1.8 Å. Each energy is taken against that layer alone. Whatever the equation names is added to the whole layer. Whether such a layer would form, or last at a process's temperature, isn't tested here. Each reactant and product is at its lowest found, in a cell of its own with the whole layer.", "the_layer_alone_in_rev-vdW-DF2": {"copies_by_their_bonds": {"P to 2 Al and 2 Co": 5}}, "search": "The learned potential PET-MAD began 18 scans and 40 guesses with the bonds half made, and refined the lowest. DFT tried 3 of its lowest paths, and a lower one may exist. Moves between sites are taken to be faster than the step.", "known_errors": ["Against 15 barriers of small molecules on Ru, Rh, Ir and NiAl, derived from measurements (three are those of functionals that match molecular beams, one of them RPBE), the mean absolute error was 0.41 eV (46% of the mean size) in rev-vdW-DF2, 0.50 (55%) in r²SCAN+rVV10, 0.35 (39%) in optB88-vdW and 0.16 (18%) in RPBE. On average rev-vdW-DF2 put the 7 from the gas 0.56 eV (77%) too low, the 5 splittings on the surface 0.29 eV (31%) too low and the 3 recombinations 0.28 eV (22%) too high. In rev-vdW-DF2, 29 differences between them of over 0.2 eV (0.87 on average) were 58% off, and 86% had the right sign. So rev-vdW-DF2 missed our pass mark (0.2 eV and 25%, with differences under 50% off and 85% right in sign). RPBE met it. Trends between faces are barely tested. No measured case had a halogen, a precursor or a large ligand, or was on Mo or a silicide.", "In all 26 whole reactions that were checked against tabulated enthalpies (of metal halides, carbonyls and RuO₄), all four methods put the way from the gaseous precursor to the film too far uphill, by a mean 1.6 to 1.9 eV a molecule (47% to 57% of the mean size). Their spread doesn't show this error, and how it's shared among the steps is unknown.", "That check is of clean faces. Among spectators only two values were checked, water's binding among O on Ru and CO's barrier to burning among O on Rh (with 0.44 of a layer, against the measured 0.5), and the mean absolute error was 0.18 eV (20% of the mean size) in rev-vdW-DF2, 0.33 (37%) in r²SCAN+rVV10, 0.18 (21%) in optB88-vdW and 0.27 (30%) in RPBE. These are too few for a pass.", "A lower arrangement may exist. A fragment that is no step's reactant has seldom had such a start.", "Of 161 random states and tops on covered faces, a search twice as long from another seed found one lower by over 0.1 eV for 29 (18%), by 1.12 eV at most, and only a higher one for 25. It found one for 1 of the 2 that had none.", "In 14 random cases with no spin in the narrower cells, VASP's r²SCAN+rVV10 gave the saddles' heights over their two ends within 0.008 eV of this program's on average (1.0% of their mean size), and 0.04 eV at worst."], "outcome": "The top is a saddle that was converged on DFT's forces, with a negative curvature along its mode. DFT relaxations from its two sides gave the structures before and after it. Those could stop at 0.05 eV/Å, so either may be a shelf and no true minimum.", "top_above_the_reactants_eV": {"covered": {"rev-vdW-DF2": 1.15, "r²SCAN+rVV10": 1.2, "optB88-vdW": 1.21, "RPBE": 1.36, "range": "0.21 eV, 17% of their mean size (0.06 eV without RPBE)"}, "clean": {"rev-vdW-DF2": 0.39, "r²SCAN+rVV10": 0.5, "optB88-vdW": 0.44, "RPBE": 0.79}}, "top_above_the_free_molecule_eV": {"covered": {"rev-vdW-DF2": -1.8, "r²SCAN+rVV10": -2.26, "optB88-vdW": -1.66, "RPBE": -1.08, "range": "1.18 eV, 69% of their mean size (0.60 eV without RPBE)", "signs": "agree"}, "clean": {"rev-vdW-DF2": -2.69, "r²SCAN+rVV10": -3.11, "optB88-vdW": -2.57, "RPBE": -1.87}}, "top_above_the_products_eV": {"covered": {"rev-vdW-DF2": 0.41, "r²SCAN+rVV10": 0.46, "optB88-vdW": 0.32, "RPBE": 0.18, "range": "0.28 eV, 82% of their mean size (0.14 eV without RPBE)"}, "clean": {"rev-vdW-DF2": 0.54, "r²SCAN+rVV10": 0.67, "optB88-vdW": 0.5, "RPBE": 0.53}}, "reaction_energy_eV": {"covered": {"rev-vdW-DF2": 0.74, "r²SCAN+rVV10": 0.75, "optB88-vdW": 0.88, "RPBE": 1.19, "range": "0.45 eV, 51% of their mean size (0.14 eV without RPBE)", "signs": "agree"}, "clean": {"rev-vdW-DF2": -0.15, "r²SCAN+rVV10": -0.18, "optB88-vdW": -0.06, "RPBE": 0.27}}, "rise_of_the_top_from_the_clean_face_eV": {"rev-vdW-DF2": 0.89, "r²SCAN+rVV10": 0.85, "optB88-vdW": 0.91, "RPBE": 0.8, "range": "0.11 eV, 13% of their mean size (0.06 eV without RPBE)", "signs": "agree"}, "rates": {"about": "By transition-state theory, at kT/h over the highest in free energy of the top and the two sides, with no tunnelling, diffusion or count of equivalent paths. Where two fragments meet, a constant is per site, and is to be multiplied by both coverages. The adsorbate's atoms vibrate harmonically on a rigid slab, with imaginary modes and those under 50 cm⁻¹ raised to that, which understates the entropy of what is loosely bound. They leave out the layer's own vibrations and the entropy of its arrangements.", "°C": [200, 300, 400], "forward": {"rev-vdW-DF2_zero_point_change_to_the_top_eV": -0.01, "rev-vdW-DF2_prefactor_over_the_top_at_300_°C_per_s": "1.4e+12", "log10_rate_constant_per_s": {"rev-vdW-DF2": [0.0, 2.1, 3.6], "r²SCAN+rVV10": [-0.6, 1.6, 3.2], "optB88-vdW": [-0.7, 1.6, 3.2], "RPBE": [-2.3, 0.2, 2.0], "range": [2.3, 1.9, 1.6], "range_without_RPBE": [0.7, 0.5, 0.4]}}, "backward": {"rev-vdW-DF2_zero_point_change_to_the_top_eV": -0.01, "rev-vdW-DF2_prefactor_over_the_top_at_300_°C_per_s": "4.2e+12", "log10_rate_constant_per_s": {"rev-vdW-DF2": [8.4, 9.1, 9.6], "r²SCAN+rVV10": [7.9, 8.7, 9.3], "optB88-vdW": [9.3, 9.9, 10.3], "RPBE": [10.8, 11.1, 11.4], "range": [2.9, 2.4, 2.1], "range_without_RPBE": [1.4, 1.2, 1.0]}}, "from_the_gas": {"about": "Of an ideal gas that is trapped at every collision, and then either leaves or takes this step, on 15 sites a nm².", "collisions_per_site_and_s_at_10_Pa": [6500.0, 5900.0, 5500.0], "log10_chance_per_collision": {"rev-vdW-DF2": [0.0, 0.0, 0.0], "r²SCAN+rVV10": [0.0, 0.0, 0.0], "optB88-vdW": [0.0, 0.0, 0.0], "RPBE": [0.0, 0.0, 0.0], "range": [0.0, 0.0, 0.0], "range_without_RPBE": [0.0, 0.0, 0.0]}}}, "in_rev-vdW-DF2": {"apart": {"AlI*": "Al to 2 Al and 2 Co and 3 P", "Al*": "Al to 2 Al and 1 Co and 3 P", "I*": "I to 2 Al and 2 Co"}, "along_the_path": {"before": {"eV_against_the_top_on_the_structures_mesh": -0.86, "parting_Al1–I2_Å": 2.5, "bonded": "Al to 2 Al and 1 Co and 3 P"}, "top": {"eV_against_the_top_on_the_structures_mesh": 0.0, "parting_Al1–I2_Å": 3.52, "bonded": "Al to 2 Al and 1 Co and 3 P; I to 1 P"}, "after": {"eV_against_the_top_on_the_structures_mesh": -0.15, "parting_Al1–I2_Å": 4.56, "bonded": "Al to 2 Al and 1 Co and 3 P; I to 2 P"}}, "at_the_top": {"bonds_to_the_slab_Å": {"Al1–P(l)": [2.43, 2.46, 2.61], "Al1–Al(s)": [2.65, 2.75], "Al1–Co(s)": [2.78], "I2–P(l)": [2.63]}, "bader_charge_e": 1.2, "bader_charges_e": {"Al1": 1.4, "I2": -0.2}, "work_function_eV": {"the_layer_alone": 5.44, "with_it": 5.11}, "wavenumbers_cm-1": "34i 26 85 130 211 292", "moment_of_the_cell_μB": {"the_layer_alone": 2.78, "with_it": 0}, "structure_Å": "Al1 0.00 0.00 2.10; I2 2.43 2.00 3.68; Al(s) 0.66 1.26 -0.13; Al(s) -1.08 -1.13 -0.16; Co(s) 1.36 -1.07 -0.08; P(l) 0.56 -2.32 1.63; P(l) -2.56 -0.13 1.61; P(l) -0.89 2.26 1.69; P(l) 3.85 2.29 1.49"}}, "notes": ["On the clean face, the Al–I distance is already 3.28 Å in the minimum before the saddle, which is past what counts as a bond. "], "doubts": ["Some of these results are doubtful; see the notes after them."], "notes_on_the_results": {"doubts": ["AlI* has a moment, but r²SCAN+rVV10 would make the whole slab a magnet. So that method ran without spin, and its energy includes rev-vdW-DF2's change with spin, of -0.01 eV.", "AlI* had the program's warning on its electronic state: uncompensated moments.", "I* has a moment, but r²SCAN+rVV10 would make the whole slab a magnet. So that method ran without spin, and its energy includes rev-vdW-DF2's change with spin, of -0.05 eV.", "The layer alone has a moment, but r²SCAN+rVV10 would make the whole slab a magnet. So that method ran without spin, and its energy includes rev-vdW-DF2's change with spin, of -0.05 eV.", "The layer alone has a moment in RPBE that differs from rev-vdW-DF2's by over 2 μB, so that energy may include the slab's own magnetism."]}, "run_times": ["a search for a fragment's layers with the learned potential PET-MAD (84 atoms): 2,262 s on 16 vCPUs (AMD EPYC).", "anneals by molecular dynamics, and relaxations with a learned potential, and not DFT (69 atoms): 92 s on one shared H100.", "relaxations with a learned potential, and not DFT (69 atoms): 1 s on one shared H100.", "rev-vdW-DF2 relaxation of a slab in our DFT code, 5 runs (69 atoms): 29 to 62 s each on 16 vCPUs (AMD EPYC).", "rev-vdW-DF2 single point on a slab in our DFT code, with a search for lower electronic states, 5 runs (69 to 71 atoms): 29 to 621 s each on 16 vCPUs (AMD EPYC, Intel Xeon).", "a search for a fragment's poses with the learned potential PET-MAD (71 atoms): 99 s on 16 vCPUs (AMD EPYC).", "a search for a step's saddles with the learned potential PET-MAD (71 atoms): 425 s on 16 vCPUs (AMD EPYC).", "rev-vdW-DF2 search for a saddle and its ends in our DFT code, with the learned potential PET-MAD choosing the steps (71 atoms): 557 s on 16 vCPUs (AMD EPYC).", "r²SCAN+rVV10 single point on a slab in our DFT code, with a search for lower electronic states, 2 runs (69 to 71 atoms): 165 to 234 s each on 16 vCPUs (AMD EPYC, Intel Xeon).", "optB88-vdW single point on a slab in our DFT code, with a search for lower electronic states, 2 runs (69 to 71 atoms): 81 to 847 s each on 16 vCPUs (AMD EPYC, Intel Xeon).", "RPBE single point on a slab in our DFT code, with a search for lower electronic states, 2 runs (69 to 71 atoms): 96 to 1,370 s each on 16 vCPUs (Intel Xeon).", "rev-vdW-DF2 force constants of an adsorbate by finite differences in our DFT code (71 atoms): 117 s on 16 vCPUs (AMD EPYC)."]}